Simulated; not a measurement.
{"material": "amorphous ZrSiO₄", "defect": "H in place of O", "method": "These results are calculated by density functional theory, in the hybrid HSE06 unless a key names another functional. The film is modelled by 6 periodic cells, with no surface, which were chosen from 8 for a low energy, a wide gap and few dangling bonds. First the learned potential PET-MAD-S 1.6 quenched them from the melt at about 70 K/ps, with springs to keep hot anions from pairing. r²SCAN then aged each by keeping whichever of over 100 local disturbances lowered it, and r²SCAN+rVV10 relaxed it to zero stress. Plain r²SCAN then relaxed its atoms once more. Each site is a random O atom of a cell. The film only relaxes about the defect, and isn't melted or annealed with it, so an impurity that was there during growth may be bonded otherwise. Our plane-wave PAW DFT code relaxed each charge at fixed volume and spin, first in r²SCAN (500 eV) from distorted starts and from the neighbouring charges' structures, and then in HSE06 (450 eV) from the best of those, at Γ. Spin–orbit coupling and zero-point motion are left out. Charged cells have Kumagai and Oba's correction, and vertical levels that of Gake et al., both in our own code, with the film's dielectric constants from perturbation theory in r²SCAN, at Γ in one to three of its cells.", "known_error": "In our tests, mostly on vacancies, H and main-group guests in oxides and nitrides, a site's thermodynamic level in HSE06 moved by 0.05 eV in VASP at the same structures (root mean square), by 0.2 in a cell four times as large, and by 0.2 with 60% more starts, which moved a mean of six sites by 0.1. Most hardly moved, and a few by 1 eV or more. Those starts moved HSE06's vertical levels by 0.4 eV, and formation energies in both HSE06 and r²SCAN by 0.2, apart from two sites in Si₃N₄. Where we compared them, HSE06's gaps of such cells lay from about 1.5 eV under measured ones (SiO₂ and AlN) to about 1 over (Nb₂O₅), so whether a level near an edge is in a real film's gap isn't settled.", "check_against_measurements": "In HSE06, eleven vertical levels in amorphous oxides were 0.9 eV from measured absorption, photoemission and detrapping energies (root mean square), which misses our bar of 0.6, though an absorption also has the attraction that these leave out. The error in a change was 1.2 eV, against 2.1 for predicting none. HSE06's thermodynamic levels in two silicate glasses failed against redox potentials in melts: under 80% of pairs were in order, and changes were worse than predicting none. A melt compensates each charge and these cells don't, and the errors follow the defect's charge, by about 1 eV for each unit.", "definitions": "A level is the Fermi level at which two relaxed charges are equal in energy, whatever barrier lies between them. A vertical level keeps the atoms of its first charge, and has no attraction between electron and hole. Each method's edges are its own highest filled and lowest empty levels of the same cell with nothing added. They can be tail states, and they and the film's own traps can lie on the miscoordinated atoms that a fast quench leaves. U is the level at which a charge gains an electron less that at which it loses one. It is given only at sites where every carrier is on or beside the defect, so its mean needn't be the difference of the mean levels. A carrier counts as spread if under about half of it lies in a sphere of 15 atoms' volume. So small a cell can't hold a shallow, hydrogen-like state. A state with no unpaired electron is spin-restricted. Each method has its own state of each charge, which is the lowest that it found, except that one with a spread carrier has to be 0.7 eV lower to count, and one with a carrier trapped elsewhere 0.5 eV. Charges that weren't tried can be lower, as the film itself can trap further carriers. A bond is any contact within 0.45 Å of the covalent radii's sum that no third atom bridges at over 80°. Formation energies have the Fermi level at the method's own valence edge, and exchange atoms with H₂ molecules and O₂ molecules. They leave out what the glass itself gained, where undoing the defect shows a gain. An atom's spin or share is that in its Voronoi cell.", "charges_tried": ["+1", "0", "−1"], "site": "4 of 6", "place_angstrom": [3.17, 10.49, 6.96], "bonds_of_the_O_that_was_there_in_r2scan": "Si at 1.61, Si at 1.62 Å", "the_host_cells_atoms_by_number_of_bonds_in_r2scan": {"O": {"2": 33, "3": 35, "4": 4}, "Si": {"4": 17, "5": 1}, "Zr": {"6": 12, "7": 6}}, "structure_before_relaxing_made_from_the_r2scan_host": {"lattice_angstrom": [[10.846, 0.21, 0.172], [0.213, 11.21, -0.001], [0.174, 0.002, 11.579]], "positions_angstrom": {"O1": [8.57, 2.97, 5.72], "O2": [5.64, 5.41, 5.76], "O3": [2.3, 5.78, 4.35], "O4": [2.47, 7.05, 11.01], "O5": [10.62, 5.9, 10.34], "O6": [0.46, 8.0, 5.78], "O7": [10.67, 8.79, 9.89], "O8": [7.76, 0.84, 7.7], "O9": [6.37, 3.26, 7.26], "O10": [8.54, 9.72, 11.1], "O11": [6.51, 10.5, 3.13], "O12": [4.88, 1.15, 6.89], "O13": [5.99, 8.44, 1.15], "O14": [8.59, 6.03, 6.88], "O15": [7.96, 0.76, 4.34], "O16": [9.35, 3.87, 8.25], "O17": [7.89, 5.31, 4.38], "O18": [8.63, 9.18, 2.43], "O19": [5.11, 4.96, 3.17], "O20": [10.16, 7.31, 1.25], "O21": [7.58, 3.14, 3.2], "O22": [6.12, 10.3, 8.49], "O23": [3.49, 7.21, 6.15], "O24": [8.72, 9.7, 8.37], "O25": [3.63, 1.15, 0.22], "O26": [5.93, 10.76, 11.04], "O27": [5.2, 2.65, 4.39], "O28": [7.35, 4.81, 9.73], "O29": [5.32, 3.8, 11.09], "O30": [1.43, 4.14, 6.66], "O31": [4.11, 11.25, 4.72], "O32": [5.93, 7.72, 7.25], "O33": [2.47, 8.64, 8.59], "O34": [10.5, 1.64, 6.96], "O35": [5.76, 6.27, 11.53], "O36": [3.07, 11.15, 2.49], "O37": [9.95, 3.52, 11.6], "O38": [9.89, 1.64, 9.59], "O39": [2.86, 3.35, 3.25], "O40": [3.73, 10.82, 9.44], "O41": [1.37, 2.34, 8.55], "O42": [0.93, -0.23, 8.57], "O43": [7.2, 9.99, 6.17], "O44": [10.65, 5.83, 5.38], "O45": [9.45, 0.94, 0.59], "O46": [3.59, 8.78, 3.79], "O47": [9.92, 4.56, 2.79], "O48": [2.41, 6.13, 8.23], "O49": [8.32, 7.53, 9.67], "O50": [2.47, 1.77, 6.2], "O51": [6.78, 0.91, 1.2], "O52": [3.73, 3.32, 7.87], "O53": [5.7, 1.97, 9.26], "O54": [10.0, 10.4, 5.1], "O55": [10.48, 0.89, 3.0], "O56": [1.19, 0.58, 0.6], "O57": [5.08, 2.56, 1.94], "O58": [4.05, 6.93, 2.04], "O59": [4.88, 8.51, 9.91], "O60": [4.96, 5.71, 9.15], "O61": [3.18, 9.71, 0.42], "O62": [10.66, 6.79, 7.75], "O63": [10.86, 9.95, 1.33], "O64": [8.8, 7.97, 5.36], "O65": [7.84, 5.43, 1.69], "O66": [6.12, 7.45, 3.95], "O67": [1.23, 4.86, 1.47], "O68": [7.8, 2.2, 10.7], "O69": [1.63, 10.22, 4.55], "O70": [11.0, 8.53, 3.45], "O71": [11.0, 3.1, 4.73], "Si72": [10.66, 0.35, 1.49], "Si73": [2.9, 11.24, 0.87], "Si74": [9.88, 7.08, 6.23], "Si75": [3.12, 10.29, 3.84], "Si76": [0.23, 1.2, 8.3], "Si77": [0.4, 9.18, 4.62], "Si78": [2.58, 10.24, 8.44], "Si79": [9.07, 8.97, 9.78], "Si80": [10.16, 8.69, 2.05], "Si81": [5.18, 10.12, 9.76], "Si82": [7.49, 10.5, 7.68], "Si83": [3.55, 0.56, 6.19], "Si84": [9.39, 2.11, 11.12], "Si85": [8.33, 4.58, 2.99], "Si86": [2.26, 2.92, 7.33], "Si87": [5.08, 2.43, 7.86], "Si88": [4.44, 3.47, 3.1], "Si89": [5.85, 5.13, 10.37], "Zr90": [9.0, 5.82, 9.06], "Zr91": [6.68, 3.81, 5.23], "Zr92": [5.59, 1.87, 11.45], "Zr93": [1.73, 6.25, 6.35], "Zr94": [6.93, 6.95, 5.8], "Zr95": [4.05, 6.89, 4.14], "Zr96": [7.11, 10.05, 0.98], "Zr97": [1.15, 4.36, 3.39], "Zr98": [10.35, 5.33, 0.81], "Zr99": [8.01, 9.9, 4.4], "Zr100": [7.82, 2.53, 8.68], "Zr101": [4.26, 7.27, 8.21], "Zr102": [1.16, 7.15, 9.56], "Zr103": [3.88, 7.88, 0.24], "Zr104": [9.87, 1.35, 4.86], "Zr105": [10.11, 4.05, 6.37], "Zr106": [6.4, 1.32, 3.09], "Zr107": [6.13, 6.57, 1.91], "H108": [3.17, 10.49, 6.96]}}, "gap_in_hse06_ev": 5.34, "gap_in_r2scan_ev": 4.04, "levels": [{"charges": "+1/0", "above_valence_edge_in_hse06_ev": 4.53, "below_conduction_edge_in_hse06_ev": 0.81, "above_valence_edge_in_r2scan_ev": 3.78, "notes_on_hse06": ["Here a carrier lies mainly on the film's atoms beyond the defect's first neighbours at charge 0, in a trap that the film has anyway or that the defect made."]}, {"charges": "0/−1", "above_valence_edge_in_hse06_ev": 4.32, "below_conduction_edge_in_hse06_ev": 1.02, "above_valence_edge_in_r2scan_ev": 3.63, "notes_on_hse06": ["Here a carrier lies mainly on the film's atoms beyond the defect's first neighbours at charge 0, in a trap that the film has anyway or that the defect made."]}, {"charges": "+1/−1", "above_valence_edge_in_hse06_ev": 4.42, "below_conduction_edge_in_hse06_ev": 0.91, "above_valence_edge_in_r2scan_ev": 3.71}], "vertical_levels": [{"from_charge": "−1", "to_charge": "0", "above_valence_edge_in_hse06_ev": 1.45, "below_conduction_edge_in_hse06_ev": 3.89}], "states_in_hse06": [{"charge": "+1", "unpaired_electrons": 0, "lowest_of_the_charges_tried_at_fermi_levels": "below 4.42 eV", "formation_energy_in_hse06_ev": 1.15, "formation_energy_in_r2scan_ev": 1.92, "correction_included_in_hse06_ev": 0.04, "bonds_of_the_added_H": "Si at 1.46 Å", "unpaired_electrons_tried_in_either_method": [0], "starts": {"HSE06": 1, "r²SCAN": 10}, "largest_force_ev_per_angstrom": 0.033, "relaxed_positions_of_atoms_that_moved_over_0.15_angstrom": {"O1": [8.47, 3.22, 5.45], "O2": [5.79, 6.2, 5.78], "O3": [2.44, 5.76, 4.42], "O4": [2.9, 7.0, 11.09], "O5": [10.71, 5.7, 10.34], "O6": [0.42, 7.83, 5.69], "O7": [10.25, 8.09, 9.55], "O8": [7.68, 1.18, 7.67], "O9": [6.31, 3.58, 7.24], "O10": [8.24, 9.25, 10.76], "O11": [7.23, 10.59, 2.66], "O12": [4.97, 1.3, 6.92], "O13": [6.1, 8.7, 1.18], "O14": [8.38, 5.79, 6.22], "O15": [7.78, 0.75, 4.56], "O16": [9.29, 4.06, 8.18], "O17": [7.43, 5.43, 3.54], "O18": [8.55, 8.1, 2.43], "O19": [5.04, 4.32, 4.3], "O20": [10.65, 7.31, 0.88], "O21": [7.9, 2.96, 2.75], "O22": [6.29, 10.46, 8.61], "O23": [3.41, 7.05, 6.44], "O24": [8.91, 10.15, 8.38], "O25": [3.5, 1.15, 0.55], "O26": [5.8, 10.97, 10.98], "O27": [4.87, 1.76, 4.34], "O28": [7.48, 5.0, 9.74], "O29": [5.47, 3.99, 11.25], "O31": [4.08, 10.75, 5.22], "O32": [5.35, 8.25, 7.53], "O33": [2.27, 8.7, 9.07], "O34": [10.4, 1.68, 6.84], "O35": [6.15, 6.5, 11.6], "O36": [3.23, 11.04, 2.83], "O37": [10.31, 3.3, 11.66], "O38": [9.91, 1.78, 9.43], "O39": [2.77, 3.19, 3.35], "O40": [3.73, 10.86, 9.23], "O41": [1.44, 2.23, 8.29], "O43": [7.32, 10.01, 6.33], "O44": [10.66, 5.73, 5.05], "O45": [9.47, 0.77, 0.31], "O46": [3.61, 8.51, 3.86], "O48": [2.05, 6.26, 8.47], "O49": [8.06, 7.64, 8.5], "O50": [2.68, 1.84, 5.93], "O51": [6.67, 1.09, 0.97], "O52": [3.7, 3.44, 7.74], "O53": [5.65, 2.27, 9.3], "O54": [9.98, 10.33, 4.89], "O55": [10.16, 0.93, 2.89], "O56": [1.14, 0.08, 0.92], "O57": [5.16, 2.72, 2.12], "O58": [4.93, 6.69, 2.43], "O59": [4.89, 8.64, 10.1], "O60": [5.04, 5.82, 9.32], "O61": [3.36, 9.61, 0.74], "O62": [10.41, 6.33, 7.38], "O63": [10.1, 9.88, 1.45], "O65": [8.22, 5.34, 1.19], "O66": [6.47, 8.38, 4.53], "O68": [7.94, 2.42, 10.7], "O69": [1.63, 9.98, 4.63], "O70": [11.03, 8.41, 3.34], "Si72": [10.44, 0.2, 1.49], "Si73": [2.94, 11.11, 1.21], "Si74": [9.78, 6.86, 5.9], "Si75": [3.17, 10.02, 4.09], "Si76": [0.19, 1.2, 8.14], "Si77": [0.34, 9.03, 4.56], "Si79": [8.85, 8.86, 9.33], "Si80": [10.11, 8.36, 1.99], "Si82": [7.57, 10.82, 7.71], "Si83": [4.07, 1.07, 5.62], "Si84": [9.5, 2.1, 11.01], "Si85": [8.36, 4.49, 2.59], "Si86": [2.31, 2.9, 7.12], "Si87": [5.1, 2.64, 7.84], "Si88": [4.34, 3.12, 3.44], "Si89": [6.03, 5.29, 10.49], "Zr90": [9.2, 5.95, 9.03], "Zr91": [6.84, 4.56, 5.41], "Zr92": [5.37, 2.03, 11.54], "Zr94": [6.87, 7.8, 6.46], "Zr95": [4.25, 6.71, 4.41], "Zr96": [7.14, 10.26, 0.6], "Zr98": [10.49, 5.13, 0.79], "Zr99": [7.93, 9.74, 4.37], "Zr100": [7.78, 2.81, 8.76], "Zr101": [4.0, 7.28, 8.55], "Zr102": [1.21, 7.15, 10.06], "Zr103": [4.24, 7.89, 0.47], "Zr104": [9.69, 1.36, 4.78], "Zr106": [6.68, 1.41, 2.94], "Zr107": [6.86, 6.89, 1.9], "H108": [2.82, 10.05, 7.04]}}, {"charge": "0", "unpaired_electrons": 1, "carriers": "some trapped elsewhere in the film", "formation_energy_in_hse06_ev": 5.68, "formation_energy_in_r2scan_ev": 5.7, "bonds_of_the_added_H": "Si at 1.45 Å", "atoms_with_most_spin": [{"atom": "Zr91", "spin": 0.55, "from_the_added_atom_angstrom": 6.6, "bonds": "O at 2.12, O at 2.13, O at 2.16, O at 2.19, O at 2.20, O at 2.35 Å"}, {"atom": "Zr106", "spin": 0.15, "from_the_added_atom_angstrom": 5.9, "bonds": "O at 2.01, O at 2.05, O at 2.08, O at 2.09, O at 2.14, O at 2.27 Å"}], "other_minima": [{"uncorrected_energy_over_this_in_hse06_ev": 0.68, "unpaired_electrons": 1}], "unpaired_electrons_tried_in_either_method": [1], "starts": {"HSE06": 2, "r²SCAN": 21}, "largest_force_ev_per_angstrom": 0.018, "relaxed_positions_of_atoms_that_moved_over_0.15_angstrom": {"O1": [8.52, 3.16, 5.56], "O2": [5.7, 5.94, 5.59], "O3": [2.24, 5.66, 4.42], "O4": [2.74, 7.06, 11.12], "O9": [6.32, 3.4, 7.15], "O11": [6.72, 10.63, 2.94], "O13": [6.05, 8.66, 1.17], "O14": [8.4, 6.2, 6.91], "O17": [7.61, 5.64, 3.89], "O18": [8.52, 8.75, 2.4], "O19": [4.71, 4.29, 4.14], "O20": [10.36, 7.34, 1.04], "O21": [7.54, 3.28, 3.09], "O23": [3.42, 7.01, 6.33], "O24": [8.77, 9.83, 8.41], "O25": [3.72, 1.06, 0.51], "O27": [4.57, 1.71, 4.27], "O29": [5.41, 3.89, 11.23], "O31": [4.04, 10.65, 5.19], "O32": [5.7, 7.93, 7.49], "O33": [2.47, 8.62, 8.76], "O35": [5.96, 6.43, 11.57], "O36": [3.26, 10.93, 2.77], "O39": [2.54, 3.08, 3.12], "O41": [1.45, 2.2, 8.41], "O43": [7.26, 9.87, 6.24], "O44": [10.51, 5.72, 5.38], "O45": [9.6, 0.94, 0.47], "O46": [3.59, 8.39, 3.84], "O48": [2.24, 6.13, 8.41], "O50": [2.55, 1.75, 6.0], "O51": [6.81, 1.12, 1.16], "O53": [5.66, 2.14, 9.23], "O54": [9.99, 10.33, 4.92], "O55": [10.36, 0.99, 2.96], "O56": [1.32, 0.36, 0.85], "O57": [5.06, 2.66, 2.08], "O58": [4.89, 6.6, 2.44], "O61": [3.39, 9.59, 0.63], "O62": [10.58, 6.65, 7.72], "O63": [10.63, 9.97, 1.48], "O65": [8.08, 5.58, 1.44], "O66": [6.58, 8.15, 4.15], "O69": [1.63, 9.92, 4.56], "O70": [10.94, 8.32, 3.42], "Si73": [3.06, 11.08, 1.15], "Si75": [3.17, 9.9, 4.02], "Si77": [0.33, 8.99, 4.59], "Si83": [3.92, 0.97, 5.6], "Si85": [8.29, 4.67, 2.78], "Si86": [2.29, 2.84, 7.2], "Si88": [4.1, 3.04, 3.31], "Si89": [5.93, 5.22, 10.49], "Zr91": [6.68, 4.12, 5.11], "Zr93": [1.65, 6.18, 6.48], "Zr94": [6.91, 7.46, 6.08], "Zr95": [4.1, 6.48, 4.36], "Zr96": [7.12, 10.28, 0.86], "Zr101": [4.14, 7.23, 8.4], "Zr102": [1.23, 7.16, 9.85], "Zr103": [4.21, 7.78, 0.36], "Zr106": [6.5, 1.47, 3.11], "Zr107": [6.77, 7.14, 2.27], "H108": [2.96, 10.36, 7.07]}}, {"charge": "−1", "unpaired_electrons": 0, "carriers": "on or beside the defect", "lowest_of_the_charges_tried_at_fermi_levels": "above 4.42 eV", "formation_energy_in_hse06_ev": 10.0, "formation_energy_in_r2scan_ev": 9.33, "correction_included_in_hse06_ev": 0.22, "bonds_of_the_added_H": "Si at 1.79, Zr at 2.00 Å", "shortest_new_or_shortened_unbridged_contacts_between_the_films_cations": ["Si78–Si83 at 2.33 Å"], "unpaired_electrons_tried_in_either_method": [0, 2], "starts": {"HSE06": 1, "r²SCAN": 29}, "largest_force_ev_per_angstrom": 0.024, "relaxed_positions_of_atoms_that_moved_over_0.15_angstrom": {"O2": [5.73, 5.25, 5.81], "O9": [6.4, 3.11, 7.23], "O12": [4.83, 1.01, 6.98], "O22": [6.28, 10.29, 8.62], "O31": [4.01, 10.93, 5.04], "O33": [2.33, 8.7, 8.47], "O36": [3.12, 11.21, 2.66], "O42": [1.07, -0.21, 8.44], "O46": [3.4, 8.72, 3.68], "O57": [5.19, 2.64, 1.88], "O60": [4.91, 5.86, 9.13], "O61": [3.22, 9.72, 0.58], "O66": [5.99, 7.37, 3.93], "Si73": [2.96, 11.26, 1.03], "Si78": [2.8, 10.26, 8.2], "Si83": [3.41, 0.37, 6.47], "Zr95": [3.94, 6.88, 4.04], "Zr101": [4.2, 7.45, 8.1], "H108": [4.25, 9.39, 7.63]}}]}